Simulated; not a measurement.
{"formula": "YPdF6", "space_group": "P-1", "property": "band gap", "method": {"name": "HSE06, without phonons or spin–orbit coupling", "program": "dft", "known_error": "In our one test on a magnet of a 4d or 5d metal HSE06's gap was about 2 eV wider than the measured one, and in 44 magnetic insulators of 3d metals it missed by 0.7 eV on average."}, "notes": ["Whether the gap is direct is judged in the zone of the magnetic cell, which is twice as large as the crystal's primitive cell and folds its bands.", "Excitations within a partly filled d shell can absorb light far below this gap.", "The remaining notes are on the crystal's structure and ground state.", "r²SCAN can choose the wrong magnetic order, or give one to a crystal that really has none."], "values": {"band_gap_eV": 2.81, "gap_type": "direct", "least_direct_gap_eV": 2.81, "sizes_of_the_largest_moments_within_atomic_spheres_μB": {"Pd": 0.64, "F": 0.1}}, "structure": {"cell": {"a": 5.112, "b": 5.278, "c": 5.704, "alpha": 90.11, "beta": 115.66, "gamma": 117.79}, "sites": [["Y", "1a", 0, 0, 0], ["Pd", "1g", 0, 0.5, 0.5], ["F", "2i", 0.141, 0.4034, 0.2605], ["F", "2i", 0.1497, 0.2711, 0.7364], ["F", "2i", 0.4885, 0.8925, 0.7518]], "relaxed_in": "r²SCAN", "starting_structure": "a calculated one from the Alexandria database"}, "ground_state": {"method": "r²SCAN", "program": "dft", "energy_above_hull_meV_per_atom": 108, "band_gap_eV": 1.02, "magnetic_order": "antiferromagnetic"}, "notes_on_the_results": {"notes": ["The remaining notes are on the crystal's structure and ground state.", "The crystal's relaxation began in space group R-3 with 8 atoms in the primitive cell, and didn't keep that symmetry."]}, "run_times": {"this_property": ["HSE06 single point with band energies (16 atoms, 30 k-points, bands at 6 k-points, spin-polarised): 40 s on 16 vCPUs (AMD EPYC)."]}}